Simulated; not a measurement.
{"formula": "La5InTe4", "space_group": "I4/m", "property": "electric field gradients and quadrupole couplings", "method": {"name": "r²SCAN+rVV10", "program": "dft", "known_error": "In our tests on 74 crystals, 83 quadrupole couplings of various elements lay typically 10% from the measured ones, and within 25% four times in five, though small ones can be far off."}, "notes": ["The gradients are for atoms at rest. Vzz is the tensor's principal value of largest size. A coupling is the size of eQVzz/h, for the isotope's tabulated quadrupole moment Q (Stone, IAEA, INDC(NDS)-0833, 2021). A site's number counts its element's sites in the structure's order.", "Spin–orbit coupling is left out, which can move the gradients at and beside In and Te. In our tests it moved some heavy elements' by next to nothing, and Bi's in Bi₂Se₃ by over half."], "caution": "Some of these results are doubtful; see the notes after them.", "structure": {"cell": {"a": 10.275, "c": 6.478}, "sites": [["La", "2a", 0, 0, 0], ["La", "8h", 0.2044, 0.401, 0], ["In", "2b", 0, 0, 0.5], ["Te", "8h", 0.0985, 0.6984, 0]], "relaxed_in": "r²SCAN+rVV10", "starting_structure": "a calculated one from the Alexandria database"}, "values": {"sites": {"La1": {"Vzz_1e21_V_per_m2": -6.85, "asymmetry": 0.0, "isotope": "139La", "quadrupole_coupling_size_MHz": 34.1, "highest_NQR_line_MHz": 7.31}, "La2": {"Vzz_1e21_V_per_m2": -4.33, "asymmetry": 0.12, "isotope": "139La", "quadrupole_coupling_size_MHz": 21.6, "highest_NQR_line_MHz": 4.62}, "In": {"Vzz_1e21_V_per_m2": 3.88, "asymmetry": 0.0, "Vzz_axis": "along c (towards a neighbouring La)", "isotope": "115In", "quadrupole_coupling_size_MHz": 72.4, "highest_NQR_line_MHz": 12.1}, "Te": {"Vzz_1e21_V_per_m2": 2.78, "asymmetry": 0.47}}}, "ground_state": {"method": "r²SCAN+rVV10", "program": "dft", "energy_above_hull_meV_per_atom": 0, "magnetic_order": "none"}, "notes_on_the_results": {"notes": ["By Löwdin's projections, In's p orbital along the axis of Vzz holds 0.83 electrons, and the two across it 0.89 each on average. These counts move charge from anions to cations, so they compare only between sites with like neighbours, and to about 0.03 electron. In our tests an imbalance of under 0.2 electron followed the gradient poorly.", "At La1, La2 and Te, a coarser mesh of k-points may change the gradient by up to a quarter, or by 0.04 × 10²¹ V/m² where it is small."]}, "run_times": {"this_property": ["r²SCAN+rVV10 single point with electric field gradients, 2 runs (10 atoms): 17 s (640 k-points) and 29 s (1,215 k-points) on 16 vCPUs (AMD EPYC).", "r²SCAN+rVV10 single point (10 atoms, 256 k-points): 16 s on 16 vCPUs (AMD EPYC).", "Together these used 17 vCPU-minutes."]}}